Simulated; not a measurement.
{"formula": "C11H11F3N2O4S", "space_group": "P-1", "property": "relaxed structure and formation energy", "method": {"name": "r²SCAN+rVV10", "program": "dft", "known_error": "On molecular and organic crystals with hydrogen in our tests, none with a Hubbard U, it put 14 formation energies 0.1 eV per atom below their measured enthalpies, and made volumes 5% too small, on average. Its competing phases and elements may have used any of our builds. Put on one zero, their energies agreed within 0.13 meV per atom in nine of ten, but about one magnetic run in fifty ended in another state."}, "notes": ["The hull is built from a list of measured and predicted phases of these elements, in the same method. Most of those were relaxed by a learned potential and then loosely by DFT, which in a few left the potential's cell as it was.", "The formation energy leaves out zero-point energy, which matters with so much hydrogen, and in our tests those of compounds rich in N–H bonds lay 0.06 to 0.19 eV per atom below their measured enthalpies.", "The cohesive energy is relative to free atoms, and not to free molecules.", "An organic compound can lie far above the hull and still keep, since its bonds change only over high barriers.", "The groups are judged by their atoms' distances, and leave out bonds to metals.", "A label such as C1 counts that element's sites, in the structure's order.", "The formation energy is relative to graphite, H₂ molecules, O₂ molecules, N₂ molecules, orthorhombic S₈ and F₂ molecules.", "Our list of phases has no other structure of this formula, so none was compared.", "In a crystal of molecules, the gap in r²SCAN+rVV10 was typically 35 to 45% narrower than by G₀W₀ in our tests."], "caution": "Some of these results are doubtful; see the notes after them.", "structure": {"cell": {"a": 5.932, "b": 10.158, "c": 11.248, "alpha": 75.42, "beta": 86.46, "gamma": 91.06}, "sites": [["C", "2i", -0.0022, 0.1555, 0.311], ["C", "2i", 0.0697, 0.9824, 0.6531], ["C", "2i", 0.0653, 0.9213, 0.3105], ["C", "2i", 0.1425, 0.8471, 0.994], ["C", "2i", 0.1959, 0.1971, 0.2396], ["C", "2i", 0.2644, 0.9642, 0.2389], ["C", "2i", 0.3085, 0.9367, 0.9255], ["C", "2i", 0.3523, 0.1495, 0.5561], ["C", "2i", 0.3547, 0.4755, 0.6642], ["C", "2i", 0.3334, 0.1017, 0.2024], ["C", "2i", 0.4587, 0.8582, 0.8738], ["H", "2i", -0.0043, 0.8611, 0.0501], ["H", "2i", 0.0164, 0.8143, 0.3367], ["H", "2i", 0.11, 0.7713, 0.661], ["H", "2i", 0.1043, 0.6323, 0.026], ["H", "2i", 0.2416, 0.2168, 0.496], ["H", "2i", 0.2417, 0.3049, 0.2124], ["H", "2i", 0.3232, 0.0449, 0.9149], ["H", "2i", 0.3686, 0.1831, 0.6401], ["H", "2i", 0.3674, 0.8888, 0.2109], ["H", "2i", 0.443, 0.64, 0.896], ["H", "2i", 0.517, 0.1489, 0.5086], ["O", "2i", 0.119, 0.4752, 0.8689], ["O", "2i", 0.2676, 0.012, 0.5853], ["O", "2i", 0.3372, 0.2739, 0.8606], ["O", "2i", 0.5297, 0.4882, 0.8655], ["N", "2i", 0.1885, 0.7223, 0.9834], ["N", "2i", 0.3778, 0.7286, 0.9106], ["S", "2i", 0.3312, 0.4207, 0.8337], ["F", "2i", 0.1753, 0.4325, 0.6163], ["F", "2i", 0.3713, 0.6115, 0.626], ["F", "2i", 0.4595, 0.5747, 0.379]], "relaxed_in": "r²SCAN+rVV10", "before_relaxation": {"source": "a measured one from the Crystallography Open Database", "space_group": "P-1", "cell": {"a": 6.344, "b": 10.275, "c": 11.844, "alpha": 70.91, "beta": 83.27, "gamma": 89.32}, "sites": [["C", "2i", 0.0141, 0.1539, 0.2949], ["C", "2i", 0.0467, 0.9833, 0.6604], ["C", "2i", 0.0811, 0.9181, 0.3147], ["C", "2i", 0.1511, 0.846, 0.994], ["C", "2i", 0.2045, 0.1931, 0.2257], ["C", "2i", 0.2756, 0.9587, 0.2443], ["C", "2i", 0.3133, 0.9362, 0.9284], ["C", "2i", 0.3227, 0.1423, 0.5475], ["C", "2i", 0.3242, 0.4784, 0.6781], ["C", "2i", 0.3418, 0.0959, 0.1986], ["C", "2i", 0.4546, 0.8631, 0.8754], ["H", "2i", 0.0339, 0.867, 0.0393], ["H", "2i", 0.0381, 0.8257, 0.3443], ["H", "2i", 0.0744, 0.7804, 0.6882], ["H", "2i", 0.1254, 0.6286, 0.0361], ["H", "2i", 0.2262, 0.1983, 0.4965], ["H", "2i", 0.2446, 0.286, 0.1957], ["H", "2i", 0.326, 0.0288, 0.921], ["H", "2i", 0.3361, 0.176, 0.613], ["H", "2i", 0.363, 0.8923, 0.2277], ["H", "2i", 0.4378, 0.6434, 0.8979], ["H", "2i", 0.4592, 0.146, 0.5018], ["O", "2i", 0.1214, 0.4766, 0.8804], ["O", "2i", 0.2457, 0.0076, 0.5925], ["O", "2i", 0.3288, 0.2801, 0.8738], ["O", "2i", 0.4991, 0.4967, 0.856], ["N", "2i", 0.1897, 0.7237, 0.9819], ["N", "2i", 0.3738, 0.7333, 0.9095], ["S", "2i", 0.3167, 0.4261, 0.8397], ["F", "2i", 0.1628, 0.4332, 0.6466], ["F", "2i", 0.339, 0.614, 0.6304], ["F", "2i", 0.4974, 0.5683, 0.3664]]}}, "values": {"formation_energy_eV_per_atom": -0.483, "energy_above_hull_meV_per_atom": 292, "cohesive_energy_eV_per_atom": 4.77, "band_gap_eV": 3.12, "gap_is_direct": false, "least_direct_gap_eV": 3.13, "density_g_per_cm3": 1.65, "volume_Å3_per_atom": 10.22, "magnetic_order": "none", "covalent_groups_of_non_metals_per_formula_unit": {"C10H11N2O": 1, "CF3O3S": 1}, "dimensions_of_bonding": 0, "is_polar": false, "nearest_neighbours_Å": {"H–N": 1.02, "C–H": 1.08, "C–N": 1.33, "C–F": 1.34, "C–O": 1.35, "C–C": 1.38, "O–S": 1.45}, "neighbours": {"C1, C3, C5, C6 and C7": "1 H at 1.08 Å and 2 C at 1.38 to 1.40 Å (C–C–C 106 to 121°)", "C2": "1 O at 1.35 Å and 2 C at 1.40 Å", "C4": "1 H at 1.08 Å, 1 N at 1.33 Å and 1 C at 1.38 Å (N–C–C 108°)", "C8": "3 H at 1.09 Å and 1 O at 1.43 Å", "C9": "3 F at 1.34 Å and 1 S at 1.84 Å", "C10": "3 C (2 at 1.40 and 1 at 1.45 Å)", "C11": "1 N at 1.35 Å and 2 C at 1.40 and 1.45 Å", "H1, H2, H3, H5, H6, H7, H8, H9 and H11": "1 C at 1.08 to 1.09 Å", "H4": "1 N at 1.02 Å, facing 1 O at 1.86 Å (N–H···O 154°)", "H10": "1 N at 1.03 Å, facing 1 O at 1.74 Å (N–H···O 175°)", "O1, O3 and O4": "1 S at 1.45 to 1.46 Å", "O2": "2 C at 1.35 and 1.43 Å (118° apart)", "N1 and N2": "1 H at 1.02 to 1.03 Å, 1 C at 1.33 to 1.35 Å and 1 N at 1.34 Å (C–N–N 109 to 110°)", "S": "3 O (1 at 1.45 and 2 at 1.46 Å) and 1 C at 1.84 Å", "F1, F2 and F3": "1 C at 1.34 Å"}, "lowest_mixture_of_other_formulas": [{"formula": "NH4HF2", "space_group": "Pmna", "share_of_atoms": 0.333, "formation_energy_eV_per_atom": -1.183, "structure_is_from": "the Materials Project"}, {"formula": "C", "share_of_atoms": 0.297}, {"formula": "NH4HCO3", "space_group": "Pccn", "share_of_atoms": 0.208, "formation_energy_eV_per_atom": -0.965, "structure_is_from": "the Materials Project"}, {"formula": "CO2", "space_group": "Pa-3", "share_of_atoms": 0.078, "formation_energy_eV_per_atom": -1.384, "structure_is_from": "the Materials Project"}, {"formula": "(H3O)F", "space_group": "Pnma", "share_of_atoms": 0.052, "formation_energy_eV_per_atom": -1.363, "structure_is_from": "the Materials Project"}, {"formula": "S", "share_of_atoms": 0.031}], "energy_above_that_mixture_meV_per_atom": 292}, "measured": ["Measured at an unlisted temperature: a = 6.344 Å, b = 10.275 Å, c = 11.844 Å, α = 70.91°, β = 83.27° and γ = 89.32° (Journal of Materials Chemistry, 2012; COD 7208152). The relaxed volume is 9.7% smaller. In the measured cell, the relaxed fractional coordinates put the farthest atom 0.43 Å from its measured place."], "notes_on_the_results": {"notes": ["DFT reaches this structure both by itself and after a learned potential has taken the relaxation's first steps. No distortion of lower symmetry was looked for, except any that an order of spins or orbitals brings, so the crystal may be unstable against one.", "Its volume ends 10% smaller and its cell's a ends 6% shorter than in the measured structure from which it began. The calculation leaves out thermal and zero-point expansion.", "The strongest bonds, judged by their lengths, form separate C₁₀H₁₁ON₂ and CF₃SO₃ groups, and the shortest contact between those is H–O at 1.74 Å. Between atoms other than H it is O–N at 2.77 Å.", "No moments survive from a start with parallel spins.", "The band gap is indirect, from the zone-boundary point k = (0, 0.5, 0) to a point near k = (0.19, 0.42, −0.06). At their nearest, the two edges' k-points lie 0.21 Å⁻¹ apart. The least direct gap lies at the zone-boundary point k = (0, 0.5, 0). Here k is in the reciprocal axes of the conventional cell."]}, "run_times": {"relaxation_and_ground_state": ["The learned potential PET-MAD, first guess at the structure, which DFT may not use (64 atoms): 40 s on 4 vCPUs (Intel Xeon).", "r²SCAN+rVV10 single point, 2 runs (64 atoms, spin-polarised): 18 s (16 k-points) and 25 s (18 k-points) on 16 vCPUs (AMD EPYC).", "r²SCAN+rVV10 relaxation, 5 runs (64 atoms): from 12 s (16 k-points, 2 steps) to 76 s (18 k-points, 16 steps) on 16 vCPUs (AMD EPYC), summing to 2.8 min.", "r²SCAN+rVV10 single point with band energies, 2 runs (64 atoms, 16 k-points): 30 s (bands at 38 k-points) and 40 s (bands at 90 k-points) on 16 vCPUs (Intel Xeon).", "Together these used 78 vCPU-minutes."]}}